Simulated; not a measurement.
{"formula": "C12H21ClN2O", "space_group": "P-1", "property": "spin–orbit splittings at the band edges", "method": {"name": "r²SCAN with spin–orbit coupling", "program": "dft", "known_error": "In our tests on 11 semiconductors with no atom heavier than tellurium, r²SCAN's split-off energies were typically 5% under the measured ones (in Carrier and Wei, arXiv:cond-mat/0403409), while its gaps are usually too narrow, and its spin splittings have had only one test against measurement (Sakano et al., arXiv:1205.3005)."}, "notes": ["The bands, and so the gap, were made self-consistent with spin–orbit coupling, with no atom moved.", "The crystal has an inversion, which with time reversal keeps every level twofold, so no band's spins are split.", "Coordinates of k are in the reciprocal axes of the conventional cell.", "The remaining notes are on the crystal's structure and ground state.", "In a crystal of molecules, the gap in r²SCAN+rVV10 was typically 35 to 45% narrower than by G₀W₀ in our tests."], "values": {"r²SCAN_gap_without_the_coupling_eV": 4.16, "r²SCAN_gap_with_the_coupling_eV": 4.16, "valence_top_at": "zone-boundary point k = (0, 0.5, 0.5)", "conduction_bottom_at": "zone-boundary point k = (0.5, 0.5, 0.5)", "valence_spin_splitting_meV": 0, "valence_spin_splitting_coefficient_α_eV_Å": 0, "conduction_spin_splitting_meV": 0, "conduction_spin_splitting_coefficient_α_eV_Å": 0}, "structure": {"cell": {"a": 7.447, "b": 9.267, "c": 10.192, "alpha": 73.95, "beta": 75.15, "gamma": 69.58}, "sites": [["C", "2i", 0.0443, 0.4298, 0.3352], ["C", "2i", 0.0766, 0.8205, 0.3255], ["C", "2i", 0.0942, 0.7377, 0.4622], ["C", "2i", 0.1157, 0.1177, 0.7225], ["C", "2i", 0.191, 0.1498, 0.3818], ["C", "2i", 0.2281, 0.9319, 0.0856], ["C", "2i", 0.238, 0.455, 0.26], ["C", "2i", 0.2436, 0.8442, 0.2317], ["C", "2i", 0.2753, 0.681, 0.504], ["C", "2i", 0.388, 0.1669, 0.306], ["C", "2i", 0.4238, 0.7848, 0.2745], ["C", "2i", 0.4395, 0.704, 0.4098], ["H", "2i", 0.0334, 0.576, 0.7408], ["H", "2i", 0.043, 0.4696, 0.6172], ["H", "2i", 0.1049, 0.1553, 0.8178], ["H", "2i", 0.0707, 0.3194, 0.0165], ["H", "2i", 0.1132, 0.1358, 0.3096], ["H", "2i", 0.1638, -0.0113, 0.7471], ["H", "2i", 0.1159, 0.0459, 0.0825], ["H", "2i", 0.1884, 0.8664, 0.0287], ["H", "2i", 0.2115, 0.0429, 0.4628], ["H", "2i", 0.2271, 0.1587, 0.6438], ["H", "2i", 0.2137, 0.4153, 0.9339], ["H", "2i", 0.2191, 0.5571, 0.1744], ["H", "2i", 0.2876, 0.6207, 0.6102], ["H", "2i", 0.3169, 0.4696, 0.3298], ["H", "2i", 0.3012, 0.3082, 0.1201], ["H", "2i", 0.3661, 0.952, 0.0298], ["H", "2i", 0.4197, 0.3418, 0.5578], ["H", "2i", 0.4725, 0.1725, 0.3767], ["H", "2i", 0.4704, 0.0696, 0.2535], ["H", "2i", 0.4475, 0.1997, 0.7999], ["H", "2i", 0.4992, 0.3306, 0.155], ["O", "2i", 0.2093, 0.3093, 0.9833], ["N", "2i", 0.0764, 0.2868, 0.4436], ["N", "2i", 0.3625, 0.3156, 0.1994], ["Cl", "2i", 0.2256, 0.6522, 0.8863]], "relaxed_in": "r²SCAN+rVV10", "starting_structure": "a measured one from the Crystallography Open Database"}, "ground_state": {"method": "r²SCAN+rVV10", "program": "dft", "energy_above_hull_meV_per_atom": 113, "magnetic_order": "none"}, "notes_on_the_results": {"notes": ["Without the coupling, neither edge is a threefold level that lies clear of the other bands, so no split-off energy is given."]}, "run_times": {"this_property": ["r²SCAN single point, 2 runs (74 atoms): 13 s (18 k-points) and 17 s (72 k-points) on 16 vCPUs.", "r²SCAN single point with band energies, 3 runs (74 atoms, 18 k-points): from 11 s (bands at 15 k-points) to 35 s (bands at 68 k-points) on 16 vCPUs, summing to 65 s.", "r²SCAN+SOC single point with band energies (74 atoms, 18 k-points, with a search for the band edges over many further k-points): 26 s on 16 vCPUs (AMD EPYC).", "Together these used 32 vCPU-minutes."]}}